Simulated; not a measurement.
{"formula": "Ba4InTaO8", "space_group": "Cmmm", "property": "band gap under pressure", "method": {"name": "r²SCAN, from cells of slightly less and more volume with the shape and atoms relaxed, at 0 K", "program": "dft", "known_error": "In our tests of r²SCAN on nine mostly stiff crystals without moments, the gap's dE/d ln V was on average 1.0 eV from the measured one and its dE/dP 7 meV per GPa, though a soft crystal's error per GPa can be many times that."}, "notes": ["The slopes leave out spin–orbit coupling, which can change them.", "The remaining notes are on the crystal's structure and ground state.", "In a wide-gap oxide of Ti, V, Nb, Ta, Mo or W, the gap in r²SCAN is typically 0 to 15% below the measured edge of absorption, by our tests."], "caution": "Some of these results are doubtful; see the notes after them.", "values": {"gap_slope_with_pressure_meV_per_GPa": -19.6, "gap_slope_with_log_volume_eV": 2.17, "least_direct_gap_slope_with_log_volume_eV": 0.37, "hydrostatic_bulk_modulus_GPa": 111}, "structure": {"cell": {"a": 5.885, "b": 13.358, "c": 5.899}, "sites": [["Ba", "4i", 0, 0.3533, 0], ["Ba", "4j", 0, 0.1458, 0.5], ["In", "2a", 0, 0, 0], ["Ta", "2c", 0.5, 0, 0.5], ["O", "4i", 0, 0.1609, 0], ["O", "4j", 0, 0.3485, 0.5], ["O", "8o", 0.2612, 0, 0.2639]], "relaxed_in": "r²SCAN", "starting_structure": "a calculated one, made by putting other elements into a structure from the Materials Project or the Crystallography Open Database and relaxing it with the learned potential PET-OMat"}, "ground_state": {"method": "r²SCAN", "program": "dft", "energy_above_hull_meV_per_atom": 0, "band_gap_eV": 3.9, "band_gap_with_spin_orbit_eV": 3.9, "magnetic_order": "none"}, "notes_on_the_results": {"notes": ["With 2% less and more volume (steps of 0.02 in ln V), and the shape and atoms relaxed, the pressure changes by +2.33 and −2.10 GPa, which is a bulk modulus of 111 GPa. Each 1% of volume changes a by 0.35%, b by 0.31% and c by 0.35%.", "The r²SCAN gap changes by −44 meV when squeezed and by +43 meV when stretched, so dE/d ln V is 2.17 eV and dE/dP is −19.6 meV per GPa.", "The least direct gap changes by −7 meV when squeezed and by +7 meV when stretched, so its dE/d ln V is 0.37 eV and its dE/dP is −3.3 meV per GPa.", "A slope of under 1 eV in the volume is within the method's error, so even its sign is unsure."]}, "run_times": {"this_property": ["r²SCAN relaxation in a fixed cell, 6 runs (14 atoms, 200 k-points): from 9 s (1 step) to 19 s (4 steps) on 16 vCPUs (AMD EPYC), summing to 91 s.", "r²SCAN single point with band energies, 3 runs (14 atoms, bands at 35 k-points): from 13 s (48 k-points) to 15 s (36 k-points) on 4 vCPUs (AMD EPYC), summing to 43 s.", "Together these used 27 vCPU-minutes."]}}